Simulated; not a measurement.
{"formula": "ScSi3", "space_group": "Cmcm", "property": "phonon-limited electrical resistivity", "method": {"name": "Harmonic phonons and their coupling to the electrons by linear response in r²SCAN, without spin–orbit coupling, and then the Boltzmann equation, whose result our own script scales to the converged plasma energy", "program": "dft", "known_error": "In our tests it gave 0.35 to 1.6 times the measured resistivities of 37 compounds, and typically 0.85 times."}, "notes": ["The mesh of phonons stands for a supercell 11 Å wide. The electrons' smearing of 0.4 eV, with which the phonons were calculated, can hide a weak charge-density wave. For the sums over the Fermi surface, the phonons and their coupling were interpolated onto a much denser mesh.", "The resistivity that is given without an axis is the inverse of the conductivity's mean over directions, the mean free path is a mean too, and the plasma energy a root mean square.", "In our tests on 20 superconductors, λ in r²SCAN was typically 1.5 times the value inferred from experiment."], "caution": "Some of these results are doubtful; see the notes after them.", "values": {"resistivity_300K_microohm_cm": 19, "resistivity_by_axis_300K_microohm_cm": {"a": 16, "b": 39, "c": 15}, "resistivity_rise_300K_percent_per_K": 0.39, "resistivity_77K_microohm_cm": 1.9, "resistivity_of_8nm_wire_along_best_of_three_axes_300K_microohm_cm": 29, "current_weighted_mean_free_path_300K_nm": 7.3, "drude_lifetime_300K_fs": 8.6, "electronic_thermal_conductivity_by_wiedemann_franz_300K_W_per_m_K": 38, "plasma_energy_eV": 5.4, "plasma_energy_by_axis_eV": {"a": 6.1, "b": 3.6, "c": 6.2}, "root_mean_square_fermi_speed_1e6_m_per_s": 0.78, "states_of_both_spins_at_fermi_level_per_eV_per_atom": 0.3, "electron_phonon_coupling_lambda": 0.47, "transport_electron_phonon_coupling": 0.54, "phonon_energy_below_which_half_of_the_transport_coupling_lies_meV": 25, "phonon_energy_below_which_half_of_the_resistivity_at_77K_lies_meV": 21}, "structure": {"cell": {"a": 3.724, "b": 19.437, "c": 3.686}, "sites": [["Sc", "4c", 0, 0.0816, 0.25], ["Si", "4c", 0, 0.4623, 0.25], ["Si", "4c", 0, 0.6886, 0.25], ["Si", "4c", 0, 0.8107, 0.25]], "relaxed_in": "r²SCAN", "starting_structure": "a calculated one from the Alexandria database"}, "ground_state": {"method": "r²SCAN", "program": "dft", "energy_above_hull_meV_per_atom": 113, "magnetic_order": "none"}, "notes_on_the_results": {"notes": ["In μΩ cm, the resistivity is 1207 times the transport coupling, λ_tr, over the square of the plasma energy in eV, times 0.91 for how fully 300 K excites the phonons, and times 0.96 for the rest: the current favours the states that scatter least, and the bands change within kT of the Fermi level. The rise with temperature and the value at 77 K are by Ziman's formula, which at 77 K lay 10 to 80% above the full Boltzmann equation in our tests.", "The wire is a square one along a, the best of three directions at right angles, whose walls scatter every electron diffusely. Wires in other directions may differ: in our two tests on cubic metals, they gave up to 7% more in NiAl, and about twice as much in ReO₃.", "The mean free path isn't scaled to the converged plasma energy, and its convergence with the mesh for the Fermi surface wasn't checked. With an eighth of the points on the mesh for the Fermi surface, the resistivity comes out 2% lower, and changes by up to 3% along single directions, and the wire's differs by 1%. The full mesh's density of states is within 3% of the converged one. The phonons' own mesh wasn't refined. The phonons were calculated directly at none of the wavevectors that would double the primitive cell, so an instability there could be missed."]}, "run_times": {"this_property": ["r²SCAN single point, 2 runs (8 atoms): 5 s (72 k-points) and 14 s (720 k-points) on 4 vCPUs (Intel Xeon).", "r²SCAN relaxation, 2 runs (8 atoms, 5 steps): 6 s (720 k-points) and 10 s (280 k-points) on 16 vCPUs.", "r²SCAN DFPT electron–phonon coupling with its ground state, Boltzmann resistivity and Eliashberg equations (8 atoms, 243 k-points, 9-point q-mesh, 4,608-point fine k- and q-mesh): 25 min on 16 vCPUs (AMD EPYC).", "Together these used 6.7 vCPU-hours."]}}